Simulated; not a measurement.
{"formula": "YScIrCu", "space_group": "F-43m", "property": "orbital make-up of the electronic states", "method": {"name": "r²SCAN, with Löwdin's projections of the states", "program": "our DFT code", "known_error": "In our tests on 61 crystals, our DFT code and VASP agreed within 0.05 eV on a centre and 1 point on a share nine times in ten, but another choice of orbitals often changes a share by 10 to 60% of itself, and typically moves a centre by 0.1 eV, or by 0.3 for an early metal's d and 0.7 for a metal's p."}, "notes": ["Our DFT code projects the states on free atoms' orbitals, made orthogonal by Löwdin's method, and our own script averages over energy, so counts and shares are approximate.", "A shell's centre is the mean energy of the middle 80% of its filled states, over all its element's atoms, and its marks are the means around their 10% and 90% points. Its count includes its share of the bonds, so a formally empty shell has one too.", "Energies are from the Fermi level, and states are counted down to −12 eV, or −17 for Y 4d and Sc 3d. A shell may have gaps between its marks, so its centre is a mean and needn't be a level. Weight in a distant band can pull a mark far out, and the centre too.", "Densities of states are of both spins, and are converged to about 5%, except beside narrow peaks and in dips. Those at the Fermi level are averaged over about 0.1 eV, so beside a steep edge they take in its tail.", "The rest of the states lies in shells that aren't named, such as most elements' outer s, or in no orbital, as between the atoms. Most metals' empty p shells aren't projected on, so their neighbours' counts and shares take in part of that weight.", "The d shells of Y and Sc are wide enough to take in part of the neighbours' states, so their weight in the filled states and at the Fermi level can be too high.", "These states are calculated without spin–orbit coupling, which would split Ir 5d."], "values": {"filled_shells": {"Y 4d": {"electrons_per_atom": 2.4, "centre_eV": -2.69, "lower_mark_eV": -4.5, "upper_mark_eV": -0.4}, "Sc 3d": {"electrons_per_atom": 1.8, "centre_eV": -2.3, "lower_mark_eV": -4.2, "upper_mark_eV": -0.3}, "Ir 5d": {"electrons_per_atom": 8.1, "centre_eV": -2.76, "lower_mark_eV": -3.9, "upper_mark_eV": -1.8}, "Cu 3d": {"electrons_per_atom": 9.7, "centre_eV": -3.24, "lower_mark_eV": -3.8, "upper_mark_eV": -2.4}}, "states_at_the_fermi_level_per_eV_per_atom": 0.57, "mean_states_per_eV_per_atom_in_ranges_from_the_fermi_level": {"−1.5 to 0 eV": 0.42, "−0.3 to 0 eV": 0.61, "0 to 0.3 eV": 0.55, "0 to 1.5 eV": 0.68}, "shares_at_the_fermi_level_percent": {"Y 4d": 26, "Sc 3d": 25, "Ir 5d": 16, "Cu 3d": 5, "the rest": 28}, "states_at_the_fermi_level_per_eV_per_atom_of_its_element": {"Y 4d": 0.59, "Sc 3d": 0.58, "Ir 5d": 0.36, "Cu 3d": 0.12}}, "structure": {"cell": {"a": 6.667}, "sites": [["Y", "4a", 0, 0, 0], ["Sc", "4b", 0.5, 0.5, 0.5], ["Ir", "4c", 0.25, 0.25, 0.25], ["Cu", "4d", 0.75, 0.75, 0.75]], "relaxed_in": "r²SCAN", "starting_structure": "a calculated one from the Alexandria database"}, "ground_state": {"method": "r²SCAN", "program": "our DFT code", "energy_above_hull_meV_per_atom": 58, "magnetic_order": "none"}, "notes_on_the_results": {"notes": ["Within 1.5 eV of the Fermi level the density of states, per eV and atom and averaged over about 0.1 eV, is highest (1.09) at +1.25 eV. Within 1.5 eV of the Fermi level it is lowest (0.082) at −1.10 eV."]}, "run_times": {"this_property": ["Our DFT code, r²SCAN single point with density of states (4 atoms, 9×9×9 k-mesh, 17×17×17 k-mesh for the density of states): 26 s on 4 vCPUs (AMD EPYC)."]}}